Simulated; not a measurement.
{"formula": "NaBa3Ir2O9", "space_group": "P6_3/mmc", "property": "Bader charges", "method": {"name": "r²SCAN, with Bader's analysis of the density", "program": "our DFT code", "known_error": "In our tests on over 100 crystals, our DFT code's and VASP's mean charges of an element differed by 0.01 e in the median, and by about 0.3 e at most, in perchlorates, where our DFT code's match a calculation with all the electrons."}, "notes": ["Sites are numbered by element in the order of the structure's list, and are given only where an element's atoms differ by 0.05 e or more.", "A Bader charge is not an oxidation state: in a salt it's usually smaller, and in an alloy it also counts how the atoms share the space.", "Our own script averages the atoms' charges, and gives any maximum of the density on a bond between two like atoms of a non-metal or metalloid to those atoms.", "The values leave out spin–orbit coupling.", "The remaining notes are on the crystal's structure and ground state.", "The ground state's two gaps alone don't show whether spin–orbit coupling has inverted the bands.", "With spin–orbit coupling a gap in r²SCAN is usually too narrow, unless the bands are inverted, so it needn't be nearer the real one than the gap without.", "The magnetic orders were compared without spin–orbit coupling, which is strong on Ir, and can change which is lowest.", "r²SCAN can choose the wrong magnetic order, or give one to a crystal that really has none."], "caution": "The crystal's structure or ground state is in some doubt; see the notes after the results.", "values": {"mean_charges_e": {"Na": 0.88, "Ba": 1.63, "Ir": 2.05, "O": -1.1}, "charges_of_unlike_sites_e": {"O1": -1.13, "O2": -1.08}, "mean_basin_volumes_Å3": {"Na": 6.9, "Ba": 23.1, "Ir": 10.6, "O": 13.3}}, "structure": {"cell": {"a": 5.9, "c": 14.39}, "sites": [["Na", "2a", 0, 0, 0], ["Ba", "2b", 0, 0, 0.25], ["Ba", "4f", "1/3", "2/3", 0.0888], ["Ir", "4f", "1/3", "2/3", 0.6594], ["O", "6h", 0.5111, 0.0222, 0.25], ["O", "12k", 0.1784, 0.3568, 0.5894]], "relaxed_in": "r²SCAN", "starting_structure": "a calculated one from the Materials Project"}, "ground_state": {"method": "r²SCAN", "program": "our DFT code", "energy_above_hull_meV_per_atom": 0, "magnetic_order": "antiferromagnetic"}, "notes_on_the_results": {"notes": ["The remaining notes are on the crystal's structure and ground state.", "The crystal's relaxation began in space group C2/c with 30 atoms in the primitive cell, and ended within 0.03 Å of the higher symmetry of space group P6_3/mmc.", "Against the structure on which the magnetic orders were first compared, the lowest one's relaxation shifts atoms by up to 0.06 Å.", "Without a U, the gap in r²SCAN of a compound with moments on an open d shell can be several times too narrow."]}, "run_times": {"this_property": ["Our DFT code, r²SCAN single point with Bader charges (30 atoms, 96 k-points, spin-polarised): 85 s on 16 vCPUs (AMD EPYC)."]}}